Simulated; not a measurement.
{"formula": "ScAl7N8", "space_group": "Cm", "property": "a dopant's or impurity's charge states, levels and formation energy", "of": {"defect": "Zr on Sc's site"}, "series": ["Guests on Sc's site in ScAl7N8 (Cm)", "Zr on Sc's site in different crystals"], "results": {"r²SCAN": {"method": {"name": "r²SCAN supercell at one k-point, searched from several starting structures in PBEsol, corrected for its size, and set against HSE06's band edges, with the energies of the states that are stable or nearly so from a larger supercell of 128 atoms", "program": "VASP 6.6.1 for the supercells and the alignment of the band edges, and our DFT code for the host's permittivities, gap in HSE06 and competing phases, with our own scripts for the search, the relaxations and the size correction", "known_error": "As it's run here, against 33 measured levels of 4d and 5d metals on a site (21 in Si or Ge), this method was 0.18 eV off on average, or 14% of the gap (35% at worst), and mostly too high, where guessing mid-gap is 26% off. Any that it didn't find in the gap (5) count as at its edge. That passed our mark. As it's run here, 16 levels of single donors were 0.12 eV from measured ones on average, or 39% of their mean depth. It gave no value for 4 more, which may be the harder ones. The tests of the method as it's run here weren't blind: the calculation, and our rules for which values count, were refined after results on those cases had been seen, though nothing was fitted to them. With earlier builds and no larger supercell, a blind test missed our pass mark on 20 donors, whose depths were 0.15 eV from measured ones on average (75% of the mean depth). Formation energies were checked only for 8 interstitial 3d metals in Si, and were 0.43 eV (16%) from measured ones on average, and mostly too low.", "formation_energies": "They are VASP's, all raised by 0.08 eV, which is our DFT code's difference from it on single points at a charge of +1, each with its own elements. That is because VASP's PAW files here are lighter."}, "values": {"host_band_gap_in_HSE06_eV": 5.35, "stable_charges": [1, 0], "further_charges_may_be_stable": true, "transition_levels": [{"charges": "+1/0", "above_valence_band_eV": null, "below_conduction_band_eV": null}], "formation_energy_with_fermi_level_at_valence_band_top_eV": {"+1": -2.21, "0": null, "-1": 8.11, "-2": 13.74}, "formation_energy_with_fermi_level_in_mid_gap_eV": 0.46, "growth_for_these_energies": {"favours_the_defect": "most", "chemical_potentials_from_elements_at_0_K_eV": {"Zr": -3.32, "Sc": -3.33}, "in_equilibrium_with": ["the phases into which the crystal would decompose, in its place", "solid Sc₅ZrN₆ from Alexandria", "solid ScN from the Materials Project"]}, "unpaired_electrons": {"+1": 0, "0": 1}}, "bader_charges": {"method": "Bader's partition of r²SCAN's density in our DFT code, on VASP's structures and spins, in units of e. They are usually much smaller than formal charges.", "by_the_cell's_charge": {"+1": {"guest": 2.3, "atom_that_it_replaces": 1.87, "nearest_neighbours": [{"element": "N", "count": 4, "mean_charge": -2.26, "in_the_perfect_crystal": -2.34}]}}}, "second_code": {"method": "Our DFT code repeated the stable states in r²SCAN as single points on VASP's structures and spins, with its own PAW files and its own energies of the elements. It then searched each for a lower electronic state, with the spin free and the atoms held. The structures, the band edges, any change in a larger supercell and any hydrogen-like estimate are taken from the first calculation, so those aren't checked. For a localised carrier only the closed shell at its structure was repeated, since its energy is taken from that.", "formation_energy_from_the_elements_in_mid_gap": {"VASP_eV": 0.4, "dft_eV": 0.48, "difference_as_percent": 21.3}, "search_by_charge": {"+1": "It found no state more than 0.05 eV lower."}}}, "HSE06": {"method": {"name": "HSE06 supercell at one k-point, with the atoms relaxed from where r²SCAN left them after a search in PBEsol, and corrected for its size, with r²SCAN's changes of energy in a larger supercell of 128 atoms", "program": "Our DFT code, after the semilocal runs in VASP 6.6.1, with our own scripts for the search, the relaxations and the size correction", "known_error": "As it's run here, against 33 measured levels of 4d and 5d metals on a site (21 in Si or Ge), this method was 0.12 eV off on average, or 10% of the gap (32% at worst), and mostly too high, where guessing mid-gap is 26% off. Any that it didn't find in the gap (6) count as at its edge. That passed our mark. As it's run here, 19 levels of single donors were 0.10 eV from measured ones on average, or 32% of their mean depth. It gave no value for 1 more, which may be the harder ones. The tests of the method as it's run here weren't blind: the calculation, and our rules for which values count, were refined after results on those cases had been seen, though nothing was fitted to them. With an earlier build of VASP, no larger supercell and the atoms held, a blind test missed our pass mark on 20 donors, whose depths were 0.13 eV from measured ones on average (59% of the mean depth)."}, "values": {"host_band_gap_eV": 5.35, "stable_charges": [1, 0], "further_charges_may_be_stable": true, "transition_levels": [{"charges": "+1/0", "above_valence_band_eV": 4.8, "below_conduction_band_eV": 0.55}], "capture_of_a_carrier": {"charge_before": 0, "captures": "hole", "zero_phonon_line_eV": 4.8, "relaxation_energy_eV": 0.81, "mean_phonon_energy_meV": 79, "huang_rhys_factor": 10.2, "classical_barrier_to_nonradiative_capture_eV": 4.93, "emission_peak_if_radiative_eV": 3.99, "emission_width_at_300_K_eV": 0.62}}}, "DD-RSH-CAM": {"method": {"name": "DD-RSH-CAM supercell at one k-point, with the atoms relaxed from where r²SCAN left them after a search in PBEsol, and corrected for its size, with r²SCAN's changes of energy in a larger supercell of 128 atoms", "program": "Our DFT code, after the semilocal runs in VASP 6.6.1, with our own scripts for the search, the relaxations and the size correction", "known_error": "As it's run here, against 31 measured levels of 4d and 5d metals on a site (21 in Si or Ge), this method was 0.17 eV off on average, or 13% of the gap (32% at worst), and mostly too high, where guessing mid-gap is 25% off. Any that it didn't find in the gap (6) count as at its edge. That passed our mark. It gave no value for 2 more. As it's run here, 20 levels of single donors were 0.15 eV from measured ones on average, or 50% of their mean depth, and mostly too deep. The tests of the method as it's run here weren't blind: the calculation, and our rules for which values count, were refined after results on those cases had been seen, though nothing was fitted to them. With an earlier build of VASP, no larger supercell and the atoms held, a blind test missed our pass mark on 17 donors, whose depths were 0.19 eV from measured ones on average (79% of the mean depth)."}, "values": {"host_band_gap_eV": 6.0, "stable_charges": [1, 0, -1], "further_charges_may_be_stable": true, "transition_levels": [{"charges": "+1/0", "above_valence_band_eV": 5.35, "below_conduction_band_eV": 0.65}, {"charges": "0/-1", "above_valence_band_eV": 6.0, "below_conduction_band_eV": 0.01}]}}}, "formation_energy_from_the_elements_in_mid_gap": {"about": "The guest comes from its element at 0 K, and any atom that it replaces returns to its own, so no compound limits their chemical potentials. The Fermi level is in the middle of HSE06's gap, and each method has its own lowest charge there. The elements have r²SCAN's structures and magnetic orders in each method, but for weak moments and moves worth under 0.05 eV, and any change that r²SCAN found in a larger supercell is added in each. Unless it's noted otherwise, the r²SCAN and rev-vdW-DF2 values are VASP's, shifted by our DFT code's difference from it on single points in r²SCAN. The HSE06 value comes from the same code and supercells as its levels, with no dispersion forces. The rev-vdW-DF2 value comes from single points in VASP on r²SCAN's structures and spins, at each charge within 0.5 eV of the lowest in r²SCAN. HSE06's and rev-vdW-DF2's formation energies haven't been checked against measurements. HSE06's value rests on elemental Sc and Zr, and a hybrid is poorly suited to a metal with partly filled d bands.", "r²SCAN": {"program": "VASP, shifted towards our DFT code", "charge": 1, "energy_eV": 0.48}, "HSE06": {"program": "our DFT code", "charge": 1, "energy_eV": 0.55, "by_charge_with_fermi_level_at_valence_band_top_eV": {"0": 2.68}}, "rev-vdW-DF2": {"program": "VASP, shifted towards our DFT code", "charge": 1, "energy_eV": 0.65}}, "explaining_quantities": {"about": "These are for the first supercell, and the charges that came out stable, except those whose energy is only an estimate. Each functional relaxes from the last one's structure, and stops once it's predicted to gain under 8 meV more (16 in r²SCAN, after its first step), so distances may be a few hundredths of an Å off its own minimum, or still the last one's. One k-point can split bonds that should be equal, by as much as 6% for a soft centre in a narrow gap, and so a splitting of that size doesn't show a real distortion. A guest's move off its site may be false too. Orbitals are Kohn–Sham ones at the supercell's one k-point, which misses the band edges, and count from that functional's own valence-band top with no correction for the cell's charge, so they aren't transition levels. The nearest atoms needn't all be bonded.", "host_band_edges_on_r²SCAN's_structure_with_the_mean_potentials_aligned": {"r²SCAN": {"valence_band_top_eV": 0.0, "conduction_band_bottom_eV": 4.67}, "HSE06": {"valence_band_top_eV": -0.62, "conduction_band_bottom_eV": 4.72}}, "host_static_permittivity_in_r²SCAN_principal_values": [8.4, 8.5, 10.1], "r²SCAN": {"moments_and_shares": "within VASP's atomic spheres", "nearest_atoms_of_the_replaced_atom_Å": {"N": [2.03, 2.03, 2.04, 2.07]}, "by_charge": {"+1": {"no_atom_moved_in_this_functional": true, "nearest_atoms_Å": {"N": [2.03, 2.03, 2.04, 2.07]}, "guest_off_its_site_Å": 0.01, "largest_move_of_a_host_atom_Å": 0.04, "the_cell's_moment_μB": 0, "highest_filled_orbital": {"eV": -0.09, "percent_on_the_guest": 0}, "lowest_empty_orbital": {"eV": 4.72, "percent_on_the_guest": 72}}, "0": {"is_settled": false, "nearest_atoms_Å": {"N": [2.03, 2.08, 2.11, 2.21]}, "guest_off_its_site_Å": 0.15, "largest_move_of_a_host_atom_Å": 0.1, "percent_of_the_trapped_carrier_on_the_guest": 79}}}, "HSE06": {"moments_and_shares": "Hirshfeld's and Voronoi's, in our DFT code", "nearest_atoms_of_the_replaced_atom_Å": {"N": [2.02, 2.02, 2.03, 2.07]}, "by_charge": {"+1": {"nearest_atoms_Å": {"N": [2.01, 2.02, 2.02, 2.06]}, "guest_off_its_site_Å": 0.02, "largest_move_of_a_host_atom_Å": 0.03, "the_cell's_moment_μB": 0, "highest_filled_orbital": {"eV": -0.12, "percent_on_the_guest": 0}, "lowest_empty_orbital": {"eV": 5.65, "percent_on_the_guest": 39}}, "0": {"nearest_atoms_Å": {"N": [2.02, 2.07, 2.22]}, "guest_off_its_site_Å": 0.18, "largest_move_of_a_host_atom_Å": 0.11, "the_cell's_moment_μB": 1, "moment_on_the_guest_μB": 0.57, "highest_filled_orbital": {"eV": 4.33, "percent_on_the_guest": 50}, "lowest_empty_orbital": {"eV": 5.77, "percent_on_the_guest": 34}}}}, "DD-RSH-CAM": {"moments_and_shares": "Hirshfeld's and Voronoi's, in our DFT code", "nearest_atoms_of_the_replaced_atom_Å": {"N": [2.02, 2.02, 2.03, 2.07]}, "by_charge": {"+1": {"nearest_atoms_Å": {"N": [2.01, 2.01, 2.02, 2.05]}, "guest_off_its_site_Å": 0.02, "largest_move_of_a_host_atom_Å": 0.03, "the_cell's_moment_μB": 0, "highest_filled_orbital": {"eV": -0.14, "percent_on_the_guest": 0}, "lowest_empty_orbital": {"eV": 6.62, "percent_on_the_guest": 38}}, "0": {"nearest_atoms_Å": {"N": [2.04, 2.04, 2.11, 2.22]}, "guest_off_its_site_Å": 0.17, "largest_move_of_a_host_atom_Å": 0.1, "the_cell's_moment_μB": 1, "moment_on_the_guest_μB": 0.56, "highest_filled_orbital": {"eV": 4.54, "percent_on_the_guest": 50}, "lowest_empty_orbital": {"eV": 6.72, "percent_on_the_guest": 24}}, "-1": {"nearest_atoms_Å": {"N": [2.11, 2.11, 2.11, 2.34]}, "guest_off_its_site_Å": 0.32, "largest_move_of_a_host_atom_Å": 0.17, "the_cell's_moment_μB": 2, "moment_on_the_guest_μB": 1.01, "highest_filled_orbital": {"eV": 4.71, "percent_on_the_guest": 47}, "lowest_empty_orbital": {"eV": 6.82, "percent_on_the_guest": 6}}}}}, "structure": {"host": {"relaxed_in": "r²SCAN", "relaxed_by": "our DFT code", "cell": {"a": 10.037, "b": 6.322, "c": 7.426, "beta": 132.42}, "sites": [["Sc", "2a", 0, 0, 0], ["Al", "2a", 0.0914, 0, 0.6677], ["Al", "2a", 0.5068, 0, 0.0055], ["Al", "2a", 0.5827, 0, 0.6645], ["Al", "4b", 0.2545, 0.253, 0.5017], ["Al", "4b", 0.3413, 0.2476, 0.1728], ["N", "2a", 0.2063, 0, 1.0004], ["N", "2a", 0.2828, 0, 0.6684], ["N", "2a", 0.7005, 0, 0.0034], ["N", "2a", 0.7621, 0, 0.6476], ["N", "4b", 0.0329, 0.2643, 0.1804], ["N", "4b", 0.4455, 0.2523, 0.5034]], "starting_structure": "an ordered model of a disordered alloy, made by putting other elements into a structure from the Materials Project or the Crystallography Open Database and relaxing it with the learned potential PET-OMat"}, "defect_in_r²SCAN": {"supercell_vectors_Å": [[-5.012, 6.322, 5.48], [5.012, 6.322, -5.48], [-5.026, 6.322, -5.484]], "the_16_nearest_atoms_from_the_guest_by_charge_Å": {"+1": [["N", -0.57, 1.68, 0.99], ["N", -0.57, -1.68, 0.99], ["N", -0.62, 0.0, -1.94], ["N", 2.07, 0.0, 0.0], ["N", -2.98, 0.0, 0.02], ["Al", -2.48, 1.61, 0.96], ["Al", -2.48, -1.61, 0.96], ["Al", -2.53, 0.0, -1.86], ["Al", 0.05, 1.58, -2.75], ["Al", 0.05, -1.58, -2.75], ["Al", 2.59, 1.58, 0.96], ["Al", 0.06, 3.18, 0.02], ["Al", 2.59, -1.59, 0.96], ["Al", 0.05, -3.19, 0.02], ["Al", 2.61, 0.0, -1.85], ["Al", 0.05, 1.6, 2.78]], "0, not settled": [["N", -0.45, 1.69, 1.04], ["N", -0.51, -0.1, -2.02], ["N", -0.44, -1.81, 1.0], ["N", 2.21, -0.05, 0.01], ["N", -2.84, -0.06, 0.01], ["Al", -2.34, 1.56, 0.96], ["Al", -2.32, -1.69, 0.96], ["Al", -2.39, -0.07, -1.88], ["Al", 0.18, 1.48, -2.75], ["Al", 0.19, 3.13, 0.03], ["Al", 0.19, 1.55, 2.79], ["Al", 0.18, -1.65, -2.76], ["Al", 0.19, -1.68, 2.74], ["Al", 2.71, 1.5, 0.94], ["Al", 0.19, -3.25, 0.03], ["Al", 2.71, -0.06, -1.81]]}}}, "notes": {"on all the methods": ["Charges from +1 to −3 were calculated, in a supercell of 64 atoms whose images lie 9.8 Å apart. There, at one mean-value k-point, away from Γ, VASP relaxed 35 defect structures with PBEsol, and then, with r²SCAN, the best at each charge that the defect held. A relaxation stops, often at its first step in the second functional, once it is predicted to gain under 4 meV more in the first or 8 meV in the second (16 after its first step), and that gain is counted. One that runs out of steps may have up to 50 meV left. The size correction (after Kumagai and Oba) uses a static permittivity of 8.4 to 10.1 by axis. Of the structures in PBEsol, 4 began from random distortions, at a charge of +1. Where PBEsol left other forms near the best there, the lowest few were relaxed in r²SCAN too. Last, two in PBEsol began from the best structure of a nearby charge. That stage found no clearly lower state that is counted.", "Only the nearest neighbours are listed, so longer bonds may be left out.", "Every value leaves out spin–orbit coupling, which in r²SCAN hardly changes the host's gap.", "The host was relaxed with its symmetry kept. On a coarser k-mesh that both codes took, VASP's gap with the supercell's PAW files differs from our DFT code's in HSE06 by −0.011 eV (−0.2%), and in DD-RSH-CAM by −0.051 eV (−0.8%). The conduction-band bottom is set by our DFT code's gap, so depths below it from VASP's cells would change by as much against VASP's own.", "DD-RSH-CAM's share of exact exchange comes from the electronic permittivity in r²SCAN, and wasn't made self-consistent. Fitted to the screening in the random-phase approximation on r²SCAN's bands, its inverse range is 1.42 Å⁻¹.", "The search can still miss a lower structure. In 91 settled defects of a random sample, twelve further random starting structures at each charge that they held lowered the least energy at some Fermi level by over 0.1 eV in 11, in r²SCAN's first supercell. The median of those falls was 0.4 eV (17% of the gap), and the largest 1.9 eV. Counting unstable charges too, 27 of 424 states fell by over 0.1 eV. This record's values include no such further random structures.", "To scale any error here, 0.1 eV is 1.9% of this crystal's gap in HSE06. The tests and other runs of ours that the methods' notes cite mostly used earlier builds of the programs."], "on r²SCAN": ["Aligned by the mean electrostatic potential, HSE06's valence-band top lies 0.62 eV below r²SCAN's, and its conduction-band bottom 0.05 eV above r²SCAN's, whose gap is 4.67 eV with the supercell's settings. Unless it is said below, a deep level stays put while those edges move, so its depth changes by that edge's shift.", "With r²SCAN, VASP also relaxed the states that are stable or nearly so in a larger supercell, of 128 atoms whose images lie 11.9 Å apart, and corrected them likewise. That changed their energies by −0.01 eV at +1 and −0.03 eV at 0 with the electron trapped. The results include those changes, while the structures and the relaxation that follows a capture are the first cell's. Any other charge takes the change of the nearest one that was repeated without a trapped carrier. Counting from the valence-band top, the first cell alone gave (+1/0) at 4.35 eV. Not all of that is settled.", "It isn't known whether the defect can turn negative.", "At a charge of +1, it has 4 N at 2.03 to 2.07 Å, where Sc had 4 N at 2.02 to 2.07 Å. At a charge of 0 the defect has the localised electron. 79% of its orbital is on one Zr. The Zr's 5 bonds to N, of 2.03 to 2.98 Å, change by between −0.14 and +0.14 Å.", "These energies put the crystal 84 meV per atom above its competing phases of other formulas, so it is taken as level with them, which narrows the chemical potentials' range or fixes them.", "The following capture's numbers are only for information, and aren't settled, since the energy of one of its two charges isn't. At a charge of 0 the defect can capture a hole from the valence-band top, which frees 4.33 eV. The atoms then move, by 1.6 amu^½ Å in mass-weighted distance, and give 0.73 eV to phonons, so the emission peaks at 3.60 eV. Of that relaxation, 0.24 eV is the correction for the cell's size, mostly for the ions' polarisation beyond it. The motion and its forces are only those within the cell. By the forces that set off that motion, the phonons' mean energy is 81 meV, and so the Huang–Rhys factor is 9.0. That makes the band 0.57 eV wide at half its height in the cold, and 0.60 eV at 300 K. The two states' parabolas cross 4.5 eV up, which is the classical barrier to capture without light. Any error in HSE06's gap passes into these energies.", "Where Zr has a partly filled d or f shell, its levels are less sure, since r²SCAN misplaces such a shell.", "At a charge of 0 the electron settles deeply on Zr, whose empty levels r²SCAN may put far too low, so that charge's energy and levels aren't settled.", "These numbers aren't settled, and are only for information. A localised carrier's energy is from an orbital of the distorted cell without it, and moves with its band edge from r²SCAN to HSE06. Counted from the valence-band top, the runs put the level (+1/0) at 4.33 eV.", "With the Fermi level at the valence-band top, the formation energy is 19.84 eV at a charge of −3. By these runs that charge is never stable, and in a larger cell the defect may not keep it.", "N₂ is taken as no richer than at 1000 K and 1 bar, and all else is at 0 K. With the Fermi level less than 2.21 eV above the valence-band top its energy is below zero, so it would form until it had pushed the Fermi level back. No growth is in equilibrium with so unstable a crystal. ", "HSE06 often makes so wide a gap too narrow, by a few tenths of an eV or, in the widest, by over 2 eV, so levels may lie further from one edge or both than is given, and one just inside the true gap may be missed. The edges' error also passes into the formation energies of charged states, and of those with a shallow or localised carrier.", "The chemical potentials rest on energies at 0 K in r²SCAN, by our DFT code, of the elements, the host and any competing phases, each relaxed within its symmetry and searched for lower magnetic states in small cells. Those phases were picked from lists of known and predicted crystals by earlier calculations and learned potentials' estimates, so one may have been missed. Unmeasured cells that seem to be only the host with a little of the guest weren't counted.", "The formation energy depends only on the difference between the two chemical potentials, and other pairs may give the same.", "The potentials depend on a compound of which our lists have no measured structure. If it isn't really so stable, the defect would usually cost less."], "on HSE06": ["Our DFT code then relaxed the perfect cell and six of the defect's structures in HSE06, on the same lattice. The perfect cell's atoms moved by up to 0.01 Å, which gained 0.01 eV, and the defect's structures were given the same moves beforehand. That hardly changed the gap.", "At each structure's end our DFT code searched for a lower electronic state, with the net spin free. The atoms were held in that search, so it can miss a state that is lower only once they have moved. For the states that count it found none more than 0.03 eV lower.", "With r²SCAN, VASP also relaxed the states that are stable or nearly so in a larger supercell, of 128 atoms whose images lie 11.9 Å apart, and corrected them likewise. That changed their energies by −0.01 eV at +1 and −0.03 eV at 0. HSE06 wasn't run in that cell, and its energies at those charges are given the same changes. Any other charge takes the change of the nearest one that was repeated without a trapped carrier. Where its own electron is spread and not trapped, that state takes the change of the one without it.", "As the Fermi level rises through the gap, the defect's charge goes from +1 to 0. (+1/0) lies 4.80 eV above the valence-band top and 0.55 eV below the conduction-band bottom. No negative state was found to be stable in the gap (but no starting structure put a second electron into the first one's distortion).", "Counting from the valence-band top, the study from r²SCAN's energies, in the same gap, has (+1/0) at 4.33 eV. That study's energy at a charge of 0 isn't plain r²SCAN's, whose self-interaction tends to spread a carrier. The trapped electron's energy is taken from its orbital, as calculated in the same structure without that carrier. Not all of that study's levels are settled.", "At a charge of +1, it has 4 N at 2.01 to 2.06 Å, where Sc had 4 N at 2.02 to 2.06 Å. At a charge of 0, with one unpaired electron and 57% of the atoms' spin on one Zr, it has 4 N at 2.02 to 2.22 Å, where Sc had 4 N at 2.02 to 2.06 Å.", "The defect's own relaxation in HSE06 gained 0.00 eV at +1, 0.01 eV at 0, 0.02 eV at −1, 0.00 eV at −2 and 0.01 eV at −3. With self-interaction taken out, the study in r²SCAN traps an electron 1.02 eV from the conduction-band bottom, at a charge of 0. Methods can differ by half an eV or more on such a carrier, even on one structure.", "At a charge of 0 the defect can capture a hole from the valence-band top, which frees 4.80 eV. The atoms then move, by 1.8 amu^½ Å in mass-weighted distance, and give 0.81 eV to phonons, so the emission peaks at 3.99 eV. Of that relaxation, 0.25 eV is the correction for the cell's size, mostly for the ions' polarisation beyond it. The motion and its forces are only those within the cell. By the forces that set off that motion, the phonons' mean energy is 79 meV, and so the Huang–Rhys factor is 10. That makes the band 0.59 eV wide at half its height in the cold, and 0.62 eV at 300 K. The two states' parabolas cross 4.9 eV up, which is the classical barrier to capture without light. Any error in HSE06's gap passes into these energies. Stiff modes rule the phonons' mean energy, so the Huang–Rhys factor is a lower bound. This isn't the light of a transition within Zr's own d or f shells, which wasn't calculated. This hybrid's light, as it's calculated here, wasn't checked against measurement.", "Where Zr has a partly filled d or f shell, its levels are less sure, since its starting structures and spins come from semilocal functionals, and a hybrid too can misplace such a shell.", "HSE06 often makes so wide a gap too narrow, by a few tenths of an eV or, in the widest, by over 2 eV, so levels may lie further from one edge or both than is given, and one just inside the true gap may be missed."], "on DD-RSH-CAM": ["Our DFT code then relaxed the perfect cell and eight of the defect's structures in DD-RSH-CAM, on the same lattice. The perfect cell's atoms moved by up to 0.01 Å, which gained 0.01 eV, and the defect's structures were given the same moves beforehand. The valence-band top and the gap of 6.00 eV are DD-RSH-CAM's by our DFT code for the crystal's own cell, whose atoms were relaxed likewise, but on a k-mesh and with its symmetry kept. That hardly changed the gap. DD-RSH-CAM's share of exact exchange falls from 100% at short range to 22% at long range, which is the inverse of the crystal's electronic permittivity, and is half way between at 0.3 Å.", "At each structure's end our DFT code searched for a lower electronic state, with the net spin free. The atoms were held in that search, so it can miss a state that is lower only once they have moved. For the states that count it found none more than 0.03 eV lower.", "With r²SCAN, VASP also relaxed the states that are stable or nearly so in a larger supercell, of 128 atoms whose images lie 11.9 Å apart, and corrected them likewise. That changed their energies by −0.01 eV at +1 and −0.03 eV at 0. DD-RSH-CAM wasn't run in that cell, and its energies at those charges are given the same changes. Any other charge takes the change of the nearest one that was repeated without a trapped carrier. Where its own electron is spread and not trapped, that state takes the change of the one without it.", "Counting from the valence-band top, the study from r²SCAN's energies, in HSE06's gap of 5.3 eV, has (+1/0) at 4.33 eV. That puts (+1/0) 1.02 eV below HSE06's conduction-band bottom. That study's energy at a charge of 0 isn't plain r²SCAN's, whose self-interaction tends to spread a carrier. The trapped electron's energy is taken from its orbital, as calculated in the same structure without that carrier. Not all of that study's levels are settled.", "At a charge of +1, it has 4 N at 2.01 to 2.05 Å, where Sc had 4 N at 2.02 to 2.06 Å. At a charge of 0, with one unpaired electron and 56% of the atoms' spin on one Zr, it has 4 N at 2.04 to 2.22 Å, where Sc had 4 N at 2.02 to 2.06 Å. At a charge of −1, with two unpaired electrons and 51% of the atoms' spin on one Zr, it has 4 N at 2.11 to 2.34 Å, where Sc had 4 N at 2.02 to 2.06 Å, and lies 0.3 Å off the site.", "The defect's own relaxation in DD-RSH-CAM gained 0.00 eV at +1, 0.01 eV at 0, 0.02 eV at −1, 0.01 eV at −2 and 0.01 eV at −3. With self-interaction taken out, the study in r²SCAN traps an electron 1.02 eV from the conduction-band bottom, at a charge of 0. Methods can differ by half an eV or more on such a carrier, even on one structure.", "Of that relaxation, 0.25 eV is the correction for the cell's size, mostly for the ions' polarisation beyond it. The motion and its forces are only those within the cell. By the forces that set off that motion, the phonons' mean energy is 79 meV, and so the Huang–Rhys factor is 9.9. That makes the band 0.58 eV wide at half its height in the cold, and 0.61 eV at 300 K. The two states' parabolas cross 6.7 eV up, which is the classical barrier to capture without light. Any error in DD-RSH-CAM's gap passes into these energies. Stiff modes rule the phonons' mean energy, so the Huang–Rhys factor is a lower bound. This isn't the light of a transition within Zr's own d or f shells, which wasn't calculated. This hybrid's light, as it's calculated here, wasn't checked against measurement.", "Where Zr has a partly filled d or f shell, its levels are less sure, since its starting structures and spins come from semilocal functionals, and a hybrid too can misplace such a shell.", "No starting structure put a second electron into the first one's distortion, so a state with two may lie lower than any here, which would deepen its level or add one.", "The level (0/−1) lies so near the conduction-band bottom that the charge −1 may not be stable."]}, "run_times": ["HSE06 single point, with a search for lower states, in our DFT code, 2 runs (64 atoms): 84 to 113 s each on 8 vCPUs (AMD EPYC, Intel Xeon).", "HSE06 relaxation, with a search for lower states, in our DFT code, 7 runs (64 atoms): 65 to 949 s each on 8 vCPUs (AMD EPYC, Intel Xeon).", "HSE06 band edges of the host in our DFT code (16 atoms): 15 s on 16 vCPUs (AMD EPYC).", "HSE06 relaxation of the host's own cell in our DFT code (16 atoms): 73 s on 8 vCPUs (Intel Xeon).", "HSE06 band edges of the host in our DFT code (16 atoms): 43 s on 8 vCPUs (AMD EPYC).", "DD-RSH-CAM single point, with a search for lower states, in our DFT code, 2 runs (64 atoms): 99 to 198 s each on 8 vCPUs (AMD EPYC, Intel Xeon).", "DD-RSH-CAM relaxation, with a search for lower states, in our DFT code, 9 runs (64 atoms): 95 to 3,218 s each on 8 vCPUs (AMD EPYC, Intel Xeon).", "DD-RSH-CAM band edges of the host in our DFT code (16 atoms): 23 s on 16 vCPUs (AMD EPYC).", "DD-RSH-CAM relaxation of the host's own cell in our DFT code (16 atoms): 127 s on 8 vCPUs (Intel Xeon).", "DD-RSH-CAM band edges of the host in our DFT code (16 atoms): 192 s on 8 vCPUs (Intel Xeon).", "HSE06 single point of a reference in our DFT code, 2 runs (2 atoms): 32 to 71 s each on 8 vCPUs (AMD EPYC, Intel Xeon).", "r²SCAN single point, with a search for lower states, in our DFT code, 3 runs (64 atoms): 20 to 110 s each on 8 vCPUs (AMD EPYC, Intel Xeon).", "r²SCAN single point of a reference in our DFT code, 2 runs (2 atoms): 8 to 12 s each on 8 vCPUs (AMD EPYC, Intel Xeon)."]}